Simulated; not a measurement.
{"formula": "Bi2MgMnS4Cl2", "space_group": "C2/m", "property": "refractive index and optical absorption", "method": {"name": "r²SCAN by independent particles, moved to HSE06's gap, without excitons, local fields, phonons or spin–orbit coupling", "program": "dft", "known_error": "We have no test on magnets, and in our tests on 54 other crystals with direct gaps over 1.2 eV, it missed the refractive index measured below the gap by 3% on average."}, "notes": ["In a magnet one shift for all transitions is crude, and those within an ion's own shell, which colour many such crystals, are missing. Its magnetic order, with its orbitals, has less symmetry than the given structure, and so adds to any difference between polarisations. Domains, or warmth, would average that part out. If p, d or f levels of Bi form a band edge, spin–orbit coupling mixes them, which can brighten a weak or forbidden transition, though not one that parity forbids, and can shrink the spread between polarisations.", "The onsets share the error of HSE06's gap. In our tests on 44 magnetic insulators of 3d metals, HSE06 missed the measured gap, mostly an edge of absorption, by 0.7 eV on average, and was usually too wide.", "The remaining notes are on the crystal's structure and ground state.", "A non-collinear magnetic order, of which none was calculated, may be lower.", "Without spin–orbit coupling, the gap in r²SCAN of a compound of Pb, Bi or Po can be far wider than the real one, as it is in PbTe and Bi₂Te₃.", "With spin–orbit coupling a gap in r²SCAN is usually too narrow, so it needn't be nearer the real one than the gap without.", "r²SCAN can choose the wrong magnetic order, or give one to a crystal that really has none."], "caution": "Some of these results are doubtful; see the notes after them.", "values": {"refractive_index_at_long_wavelengths": 2.62, "electronic_permittivity": 6.87, "refractive_index_at_589_nm": 2.84, "refractive_index_at_589_nm_by_polarisation": {"at 22° from c": 2.57, "at 22° from a": 2.94, "along b": 2.98}, "birefringence_at_long_wavelengths": 0.302, "birefringence_at_589_nm": 0.411, "abbe_number": null, "onset_of_direct_absorption_at_1_per_μm_eV": 2.68, "onset_above_band_gap_eV": 0.23, "onset_of_direct_absorption_at_10_per_μm_eV": 3.18, "direct_absorption_at_589_nm_per_μm": 0, "efficiency_of_an_ideal_solar_cell_0.5_μm_thick_by_direct_absorption_percent": 8.3}, "structure": {"cell": {"a": 12.51, "b": 3.866, "c": 9.458, "beta": 89.98}, "sites": [["Bi", "4i", 0.2819, 0, 0.7017], ["Mg", "2a", 0, 0, 0], ["Mn", "2c", 0, 0, 0.5], ["S", "4i", 0.0732, 0, 0.2537], ["S", "4i", 0.363, 0, 0.4479], ["Cl", "4i", 0.3728, 0, 0.061]], "relaxed_in": "r²SCAN", "starting_structure": "a calculated one from the Open Quantum Materials Database"}, "ground_state": {"method": "r²SCAN", "program": "dft", "energy_above_hull_meV_per_atom": 4, "magnetic_order": "antiferromagnetic"}, "notes_on_the_results": {"notes": ["Every transition is moved up by 0.73 eV, which makes the least direct gap 2.49 eV, as in HSE06. The band gap in HSE06 is 2.45 eV, and without phonons nothing is absorbed between the two.", "The transition across r²SCAN's least direct gap is forbidden or nearly so: its Kane energy 2|p|²/m is under 0.01 eV. The first transition at that point whose mean Kane energy is 1 eV or more lies 0.69 eV higher.", "Some polarisation reaches 1 per μm at 2.64 eV, and at 2.95 eV all of them do, a spread of 0.31 eV. The first polarisation lies at 37° from a and the last at 18° from c, 77° apart.", "Up to 9 eV, the mean ε₂, smoothed by 0.1 eV, has a peak of 13 at 5.3 eV.", "The mean index rises by 0.2259 from 656 to 486 nm, for an Abbe number of 8.1, which doesn't count, since the crystal absorbs at or near those wavelengths.", "Sunlight (AM1.5G) offers 6.8 mA/cm² above the band gap of 2.45 eV, of which a film 500 nm thick on a mirror, with no reflection at its front, absorbs 4.2. With only the radiative loss of a perfect absorber with that gap, a film's efficiency would be 8.3%.", "Spin–orbit coupling, which is left out, narrows the band gap by an estimated 0.55 eV, and may move the onsets by as much. The absorption at 589 nm could then be much stronger. A solar cell's efficiency could be far from this one."]}, "run_times": {"this_property": ["HSE06 single point with band energies (20 atoms, 18 k-points, bands at 8 k-points, spin-polarised): 99 s on 16 vCPUs (Intel Xeon).", "r²SCAN single point with independent-particle optics (20 atoms, 96 k-points, 188 bands, k·p interpolation between the k-points, spin-polarised): 2.8 min on 16 vCPUs (Intel Xeon).", "r²SCAN single point with independent-particle optics (20 atoms, 96 k-points, 1 k-point for the optics, 44 empty bands, spin-polarised): 55 s on 16 vCPUs (Intel Xeon).", "Together these used 86 vCPU-minutes."]}}